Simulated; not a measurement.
{"formula": "La7Mg", "space_group": "Fm-3m", "property": "plasma frequency and Fermi velocity", "method": {"name": "r²SCAN", "program": "The DFT code and BoltzTraP2 26.3.1", "known_error": "In our tests on 28 metals, its plasma frequencies missed the measured ones by 13% in the median and were mostly too high, most of all in the magnets Fe and FeSn, at 1.7 and 2.6 times the measured."}, "notes": ["BoltzTraP2 interpolated the bands from 1240 irreducible k-points. The sums over the Fermi surface are at 300 K, without spin–orbit coupling. The plasma frequency is Drude's, unscreened. All electrons are taken to have one mean free path λ, which isn't calculated. Correlations that make electrons heavier are left out."], "values": {"plasma_frequency_eV": 2.95, "rms_fermi_velocity_1e5_m_per_s": 3.29, "resistivity_times_mean_free_path_1e-16_ohm_m2": 20.1}, "structure": {"cell": {"a": 10.384}, "sites": [["La", "4a", 0, 0, 0], ["La", "24d", 0, 0.25, 0.25], ["Mg", "4b", 0.5, 0.5, 0.5]], "relaxed_in": "r²SCAN", "starting_structure": "a calculated one from the Alexandria database"}, "ground_state": {"method": "r²SCAN", "program": "dft", "energy_above_hull_meV_per_atom": 16, "magnetic_order": "none"}, "notes_on_the_results": {"notes": ["On their own k-mesh, these sums have 1.07 states per eV and atom at the Fermi level."]}, "run_times": {"this_property": ["r²SCAN single point with band energies, 3 runs (8 atoms, 6×6×6 k-mesh): from 12 s (bands at 20 k-points) to 28 s (bands at 84 k-points) on 4 vCPUs (AMD EPYC), summing to 55 s.", "r²SCAN single point with band energies, 8 runs (8 atoms, 6×6×6 k-mesh): from 11 s (bands at 195 k-points) to 40 s (bands at 1,240 k-points) on 16 vCPUs (AMD EPYC), summing to 2.6 min.", "BoltzTraP2, band interpolation and Boltzmann transport, 6 runs (8 atoms, 10 bands): from 3 s (20 irreducible k-points) to 22 s (1,240 irreducible k-points) on 4 vCPUs (AMD EPYC), summing to 45 s.", "Together these used 48 vCPU-minutes."]}}